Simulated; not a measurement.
{"formula": "AgF2", "space_group": "Pbcn", "property": "phonon spectrum", "method": {"name": "harmonic phonons by finite displacements in r²SCAN+rVV10", "program": "The DFT code for the forces and phonopy 4.13 for the interpolation, with our own scripts for the force constants and sums", "known_error": "In our tests of r²SCAN on magnetic insulators, mostly with a U, the highest optical frequency at Γ, without any longitudinal shift, was typically 1% from the measured one and at worst 35% (17 crystals), and the entropy, which lacks the spins' part, up to 22% too low (4)."}, "notes": ["The force constants are from frozen waves at 8 distinct wavevectors, on a superlattice that is at least 10 Å across.", "The LO–TO splitting is from Born charges and ε∞ found by perturbation theory with PBEsol+U, on the crystal as relaxed in PBEsol+U, with a U of 5 eV on Ag, so the longitudinal modes and the highest frequency are less sure than the rest.", "The optical frequencies at Γ are without the shift of the longitudinal modes.", "The sums over the modes are given whether or not the crystal survives to each temperature, and leave out anharmonicity, thermal expansion and the spins' part.", "An instability between the calculated wavevectors could be missed, as could a weak one to a uniform strain.", "The Debye temperature is that of a Debye spectrum with the same mean frequency, and can lie far from the usual one, which rests on the sound waves.", "The dispersion's lines are in the reciprocal axes of the conventional cell, and run from Γ up to the wave that doubles the primitive cell. A point with * is interpolated, which is least sure for the lowest branches, and can make a real mode imaginary. At ζ = 0 the longitudinal modes have their shift for that direction.", "Wavevectors q are in the reciprocal axes of the conventional cell.", "The remaining notes are on the crystal's structure and ground state.", "Without a U, the gap in r²SCAN+rVV10 of a compound with moments on an open d shell can be several times too narrow.", "r²SCAN+rVV10 can choose the wrong magnetic order, or give one to a crystal that really has none."], "caution": "The crystal's structure or ground state is in some doubt; see the notes after the results.", "values": {"has_imaginary_modes": false, "highest_frequency_cm-1": 498, "optical_frequencies_at_gamma_cm-1": [45, 63, 69, 70, 73, 79, 81, 83, 87, 89, 93, 93, 100, 105, 106, 117, 121, 122, 123, 127, 133, 134, 135, 143, 144, 146, 163, 167, 168, 183, 194, 200, 201, 212, 221, 227, 230, 237, 239, 240, 244, 246, 247, 259, 261, 266, 284, 285, 285, 290, 291, 310, 324, 340, 347, 353, 376, 382, 388, 392, 401, 421, 428, 438, 438, 440, 441, 447, 450], "highest_longitudinal_frequency_at_gamma_cm-1": 498, "frequencies_at_zone_boundary_cm-1": {"q = (0, 1/2, 0)": [28, 28, 37, 37, 45, 45, 73, 73, 83, 83, 87, 87, 95, 95, 97, 97, 100, 100, 121, 121, 125, 125, 130, 130, 132, 132, 144, 144, 156, 156, 167, 167, 188, 188, 203, 203, 223, 223, 230, 230, 238, 238, 239, 239, 251, 251, 258, 258, 272, 272, 288, 288, 290, 290, 318, 318, 346, 346, 377, 377, 382, 382, 399, 399, 424, 424, 438, 438, 446, 446, 447, 447], "q = (1/2, 1/2, 0)": [39, 39, 50, 50, 58, 58, 71, 71, 81, 81, 81, 81, 94, 94, 101, 101, 108, 108, 111, 111, 123, 123, 138, 138, 157, 157, 165, 165, 178, 178, 186, 186, 193, 193, 195, 195, 223, 223, 229, 229, 234, 234, 244, 244, 260, 260, 262, 262, 274, 274, 275, 275, 295, 295, 307, 307, 346, 346, 349, 349, 390, 390, 398, 398, 417, 417, 440, 440, 440, 440, 450, 450], "q = (1/2, 0, 0)": [46, 46, 49, 49, 61, 61, 71, 71, 82, 82, 85, 85, 89, 89, 97, 97, 107, 107, 110, 110, 125, 125, 138, 138, 157, 157, 167, 167, 179, 179, 186, 186, 195, 195, 196, 196, 216, 216, 233, 233, 237, 237, 240, 240, 260, 260, 263, 263, 272, 272, 274, 274, 298, 298, 307, 307, 348, 348, 348, 348, 390, 390, 398, 398, 417, 417, 440, 440, 441, 441, 448, 448], "q = (0, 0, 1/2)": [50, 50, 60, 60, 72, 72, 73, 73, 81, 81, 87, 87, 93, 93, 94, 94, 103, 103, 110, 110, 123, 123, 125, 125, 140, 140, 141, 141, 144, 144, 155, 155, 184, 184, 192, 192, 225, 225, 231, 231, 236, 236, 240, 240, 261, 261, 266, 266, 275, 275, 277, 277, 309, 309, 320, 320, 342, 342, 360, 360, 391, 391, 394, 394, 431, 431, 437, 437, 452, 452, 454, 454], "q = (0, 1/2, 1/2)": [57, 57, 57, 57, 69, 69, 69, 69, 86, 86, 86, 86, 94, 94, 94, 94, 107, 107, 107, 107, 123, 123, 123, 123, 139, 139, 139, 139, 149, 149, 149, 149, 188, 188, 188, 188, 229, 229, 229, 229, 236, 236, 236, 236, 265, 265, 265, 265, 273, 273, 273, 273, 315, 315, 315, 315, 352, 352, 352, 352, 392, 392, 392, 392, 433, 433, 433, 433, 454, 454, 454, 454], "q = (1/2, 1/2, 1/2)": [64, 64, 64, 64, 78, 78, 78, 78, 83, 83, 83, 83, 87, 87, 87, 87, 112, 112, 112, 112, 124, 124, 124, 124, 139, 139, 139, 139, 177, 177, 177, 177, 204, 204, 204, 204, 226, 226, 226, 226, 234, 234, 234, 234, 252, 252, 252, 252, 284, 284, 284, 284, 309, 309, 309, 309, 350, 350, 350, 350, 389, 389, 389, 389, 435, 435, 435, 435, 450, 450, 450, 450], "q = (1/2, 0, 1/2)": [66, 66, 66, 66, 72, 72, 72, 72, 85, 85, 85, 85, 87, 87, 87, 87, 113, 113, 113, 113, 127, 127, 127, 127, 137, 137, 137, 137, 177, 177, 177, 177, 204, 204, 204, 204, 227, 227, 227, 227, 234, 234, 234, 234, 251, 251, 251, 251, 282, 282, 282, 282, 312, 312, 312, 312, 348, 348, 348, 348, 388, 388, 388, 388, 435, 435, 435, 435, 450, 450, 450, 450]}, "dispersion_cm-1": {"(ζ, 0, 0)": {"ζ = 0": [0, 0, 0, 45, 64, 69, 70, 73, 79, 81, 83, 87, 89, 93, 100, 100, 105, 106, 117, 121, 123, 127, 133, 134, 135, 140, 143, 144, 146, 163, 168, 183, 194, 195, 200, 201, 212, 222, 227, 230, 237, 239, 239, 244, 246, 247, 259, 266, 278, 284, 285, 285, 290, 301, 310, 324, 340, 347, 353, 376, 388, 392, 393, 401, 421, 428, 438, 438, 439, 441, 447, 452], "ζ = 1/4*": [26, 28, 43, 50, 66, 66, 68, 71, 74, 80, 84, 86, 89, 97, 100, 103, 103, 104, 114, 118, 118, 133, 138, 141, 144, 151, 152, 153, 157, 167, 182, 183, 191, 195, 196, 202, 213, 223, 224, 230, 235, 237, 243, 249, 250, 252, 261, 265, 276, 278, 279, 282, 293, 300, 306, 318, 341, 347, 351, 365, 388, 391, 394, 401, 418, 423, 438, 440, 441, 442, 445, 452], "ζ = 1/2": [46, 46, 49, 49, 61, 61, 71, 71, 82, 82, 85, 85, 89, 89, 97, 97, 107, 107, 110, 110, 125, 125, 138, 138, 157, 157, 167, 167, 179, 179, 186, 186, 195, 195, 196, 196, 216, 216, 233, 233, 237, 237, 240, 240, 260, 260, 263, 263, 272, 272, 274, 274, 298, 298, 307, 307, 348, 348, 348, 348, 390, 390, 398, 398, 417, 417, 440, 440, 441, 441, 448, 448]}, "(0, ζ, 0)": {"ζ = 0": [0, 0, 0, 45, 63, 69, 70, 73, 79, 81, 83, 87, 89, 93, 93, 100, 105, 106, 117, 122, 123, 127, 131, 133, 134, 135, 143, 144, 146, 163, 167, 168, 183, 194, 200, 203, 221, 227, 228, 230, 237, 239, 239, 244, 246, 247, 259, 261, 266, 284, 285, 288, 290, 291, 310, 324, 340, 353, 371, 376, 382, 388, 392, 401, 421, 428, 438, 439, 441, 447, 450, 457], "ζ = 1/4*": [15, 19, 21, 40, 54, 69, 71, 74, 76, 82, 83, 89, 90, 94, 96, 99, 103, 104, 119, 121, 122, 128, 132, 132, 133, 133, 143, 144, 149, 161, 167, 168, 185, 192, 201, 203, 222, 226, 229, 230, 238, 238, 239, 240, 246, 252, 257, 264, 264, 280, 286, 289, 290, 291, 313, 322, 342, 350, 373, 377, 381, 386, 395, 401, 422, 427, 438, 439, 442, 446, 449, 453], "ζ = 1/2": [28, 28, 37, 37, 45, 45, 73, 73, 83, 83, 87, 87, 95, 95, 97, 97, 100, 100, 121, 121, 125, 125, 130, 130, 132, 132, 144, 144, 156, 156, 167, 167, 188, 188, 203, 203, 223, 223, 230, 230, 238, 238, 239, 239, 251, 251, 258, 258, 272, 272, 288, 288, 290, 290, 318, 318, 346, 346, 377, 377, 382, 382, 399, 399, 424, 424, 438, 438, 446, 446, 447, 447]}, "(0, 0, ζ)": {"ζ = 0": [0, 0, 0, 45, 63, 69, 70, 73, 79, 81, 83, 87, 89, 93, 93, 101, 105, 106, 117, 121, 122, 123, 127, 133, 135, 136, 143, 144, 146, 163, 167, 168, 183, 194, 200, 201, 212, 221, 227, 230, 237, 239, 239, 244, 246, 253, 259, 261, 266, 284, 285, 285, 291, 292, 310, 324, 340, 347, 353, 376, 382, 388, 392, 407, 421, 428, 438, 439, 441, 447, 450, 498], "ζ = 1/4*": [26, 34, 53, 56, 60, 71, 75, 77, 79, 79, 85, 86, 91, 94, 95, 98, 102, 102, 114, 115, 119, 126, 129, 131, 135, 135, 136, 142, 145, 160, 161, 166, 179, 187, 193, 197, 214, 223, 230, 232, 235, 237, 239, 242, 256, 257, 261, 265, 274, 274, 278, 284, 303, 309, 314, 326, 338, 345, 354, 362, 382, 389, 399, 403, 424, 433, 435, 436, 444, 445, 457, 481], "ζ = 1/2": [50, 50, 60, 60, 72, 72, 73, 73, 81, 81, 87, 87, 93, 93, 94, 94, 103, 103, 110, 110, 123, 123, 125, 125, 140, 140, 141, 141, 144, 144, 155, 155, 184, 184, 192, 192, 225, 225, 231, 231, 236, 236, 240, 240, 261, 261, 266, 266, 275, 275, 277, 277, 309, 309, 320, 320, 342, 342, 360, 360, 391, 391, 394, 394, 431, 431, 437, 437, 452, 452, 454, 454]}}, "density_of_states": {"bin_width_cm-1": 25, "percent_of_modes": [0, 2, 7, 12, 8, 8, 4, 7, 3, 9, 7, 5, 5, 3, 2, 5, 2, 7, 3, 0]}, "mean_frequency_cm-1": 221, "mean_frequency_by_element_cm-1": {"Ag": 143, "F": 260}, "debye_temperature_of_the_mean_frequency_K": 423, "widest_gap_cm-1": 12, "branch_groups": [{"branches": 36, "range_cm-1": [0, 205], "kinetic_energy_percent": {"Ag": 52, "F": 48}}, {"branches": 20, "range_cm-1": [212, 326], "kinetic_energy_percent": {"F": 84, "Ag": 16}}, {"branches": 8, "range_cm-1": [338, 407], "kinetic_energy_percent": {"F": 88, "Ag": 12}}, {"branches": 8, "range_cm-1": [416, 498], "kinetic_energy_percent": {"F": 87, "Ag": 13}}], "zero_point_energy_meV_per_atom": 41.0, "vibrational_free_energy_meV_per_atom": {"50 K": 41, "100 K": 37, "200 K": 21, "298 K": -5, "600 K": -126, "1000 K": -344}, "vibrational_entropy_J_per_K_mol_atoms": {"50 K": 3.3, "100 K": 9.7, "200 K": 21.1, "298 K": 29.5, "600 K": 45.9, "1000 K": 58.4}, "isochoric_heat_capacity_J_per_K_mol_atoms": {"50 K": 6.1, "100 K": 12.8, "200 K": 19.7, "298 K": 22.2, "600 K": 24.2, "1000 K": 24.7}, "isochoric_specific_heat_at_298_K_J_per_g_K": 0.457, "mean_on_site_force_constant_N_per_m": {"Ag": 197, "F": 90}, "rms_displacement_along_one_axis_at_298_K_Å": {"Ag": 0.104, "F": 0.13}, "rms_displacement_along_one_axis_at_0_K_Å": {"Ag": 0.041, "F": 0.068}, "rms_displacement_by_axis_at_298_K_Å": {"Ag": {"a": 0.114, "b": 0.11, "c": 0.086}, "F": {"a": 0.139, "b": 0.133, "c": 0.115}}}, "structure": {"cell": {"a": 5.451, "b": 9.987, "c": 5.693}, "sites": [["Ag", "8d", 0.1975, 0.1299, 0.0451], ["F", "4c", 0, 0.2737, 0.25], ["F", "4c", 0, 0.7997, 0.25], ["F", "8d", 0.2145, 0.4533, 0.8704]], "relaxed_in": "r²SCAN+rVV10", "starting_structure": "a calculated one from the Materials Cloud three-dimensional crystals database, as copied in the data set Massive Atomic Diversity"}, "ground_state": {"method": "r²SCAN+rVV10", "program": "dft", "energy_above_hull_meV_per_atom": 47, "magnetic_order": "antiferromagnetic"}, "notes_on_the_results": {"notes": ["The zone's boundary is listed only where a wave doubles the cell. The softest mode there has 76% of its kinetic energy on Ag and 24% on F, and moves the atoms mostly along a.", "The forces are those of its calculated antiferromagnetic order at 0 K.", "The remaining notes are on the crystal's structure and ground state.", "The crystal's relaxation moved far from the starting structure.", "The crystal lies 47 meV per atom above another structure of this formula, a measured one (COD 1509321) in space group Pbca."]}, "run_times": {"this_property": ["r²SCAN+rVV10 single point, 87 runs (spin-polarised): from 41 s (24 atoms, 192 k-points) to 5.6 min (48 atoms, 96 k-points) on 16 vCPUs, summing to 4.0 h.", "PBEsol+U single point, 4 runs (24 atoms, spin-polarised): from 12 s (18 k-points, light settings) to 18 s (36 k-points) on 4 vCPUs (AMD EPYC), summing to 59 s.", "PBEsol+U search for the lowest filling of the orbitals, 2 runs (24 atoms, 8 k-points, spin-polarised, light settings): 9 to 21 s each on 4 vCPUs (AMD EPYC).", "PBEsol+U relaxation, 2 runs (24 atoms, spin-polarised): 25 s (120 k-points, 2 steps) and 26 s (36 k-points, 10 steps) on 16 vCPUs (AMD EPYC).", "PBEsol+U single point with band energies, 3 runs (24 atoms, 120 k-points, spin-polarised): from 23 s (bands at 33 k-points) to 41 s (bands at 94 k-points) on 16 vCPUs (AMD EPYC), summing to 1.7 min.", "PBEsol+U DFPT permittivity and Born charges with their ground state (24 atoms, 64 k-points, further k-points of its own for the field's response, spin-polarised): 2.8 min on 16 vCPUs (AMD EPYC).", "phonopy, phonon spectrum and thermal properties from given force constants (24 atoms): 5 s on 4 vCPUs (AMD EPYC).", "phonopy, phonon density of states from given force constants (24 atoms): 3 s on 4 vCPUs (AMD EPYC).", "phonopy, phonon dispersion from given force constants (24 atoms): 2 s on 4 vCPUs (AMD EPYC).", "Together these used 66 vCPU-hours."]}}